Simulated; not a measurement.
{"formula": "Mg5Sn3", "space_group": "Cmmm", "property": "relaxed structure and formation energy", "method": {"name": "r²SCAN", "program": "dft", "known_error": "On alloys and other crystals with few anions or none in our tests, it missed measured formation enthalpies by 0.05 eV per atom and volumes by 1.5% on average. Its competing phases and elements may have used any of our builds. Put on one zero, their energies agreed within 0.13 meV per atom in nine of ten, but about one magnetic run in fifty ended in another state."}, "notes": ["The values with spin–orbit coupling rest on a further run, with no atom moved. All the others leave it out.", "The hull is built from a list of measured and predicted phases of these elements, in the same method. Most of those were relaxed by a learned potential and then loosely by DFT, which in a few left the potential's cell as it was.", "The states at the Fermi level are averaged over about 0.1 eV.", "A label such as Mg1 counts that element's sites, in the structure's order.", "The formation energy is relative to hcp Mg and grey Sn.", "r²SCAN puts grey tin, the reference for Sn, about 0.1 eV per atom too far below white tin, the metal (against the real difference in Mehl et al., arXiv:2010.07168). So a metal's formation energy can be about 0.1 eV too high for each Sn atom, as our fit to measured intermetallics also finds, with a wide scatter. That changes its energy above the hull only where elemental Sn is a competing phase."], "structure": {"cell": {"a": 7.881, "b": 10.293, "c": 4.64}, "sites": [["Mg", "2a", 0, 0, 0], ["Mg", "4e", 0.25, 0.25, 0], ["Mg", "4h", 0.2929, 0, 0.5], ["Sn", "2b", 0.5, 0, 0], ["Sn", "4j", 0, 0.182, 0.5]], "relaxed_in": "r²SCAN", "before_relaxation": {"source": "a calculated one from the Alexandria database", "space_group": "Cmmm", "cell": {"a": 8.523, "b": 9.54, "c": 4.634}, "sites": [["Mg", "2a", 0, 0, 0], ["Mg", "4e", 0.25, 0.25, 0], ["Mg", "4h", 0.2722, 0, 0.5], ["Sn", "2b", 0.5, 0, 0], ["Sn", "4j", 0, 0.2167, 0.5]]}}, "values": {"formation_energy_eV_per_atom": -0.119, "energy_above_hull_meV_per_atom": 125, "cohesive_energy_eV_per_atom": 2.41, "band_gap_eV": 0.0, "states_at_fermi_level_per_eV_per_atom": 0.31, "unenhanced_sommerfeld_coefficient_mJ_per_K2_per_mol_of_atoms": 0.73, "density_g_per_cm3": 4.21, "volume_Å3_per_atom": 23.52, "magnetic_order": "none", "formation_energy_with_spin_orbit_eV_per_atom": -0.12, "band_gap_with_spin_orbit_eV": 0.0, "states_at_fermi_level_with_spin_orbit_per_eV_per_atom": 0.32, "dimensions_of_bonding": 3, "is_polar": false, "nearest_neighbours_Å": {"Mg–Sn": 2.84}, "neighbours": {"Mg1": "4 Sn at 2.98 Å and 8 Mg (4 at 3.24 and 4 at 3.27 Å)", "Mg2": "6 Sn (4 at 3.12 and 2 at 3.24 Å) and 6 Mg (2 at 3.24 and 4 at 3.48 Å)", "Mg3": "6 Sn (2 at 2.84, 2 at 2.97 and 2 at 3.66 Å) and 7 Mg (1 at 3.26, 2 at 3.27 and 4 at 3.48 Å)", "Sn1": "8 Mg (4 at 2.84 and 4 at 3.24 Å) [cube]", "Sn2": "10 Mg (8 at 2.97 to 3.12 and 2 at 3.66 Å)"}, "shortest_distances_of_other_pairs_Å": {"Sn–Sn": 3.75}, "lowest_mixture_of_other_formulas": [{"formula": "Mg2Sn", "space_group": "Fm-3m", "share_of_atoms": 0.938, "formation_energy_eV_per_atom": -0.26, "structure_is_from": "the Materials Project"}, {"formula": "Sn", "share_of_atoms": 0.062}], "energy_above_that_mixture_meV_per_atom": 125}, "notes_on_the_results": {"notes": ["DFT reaches this structure both by itself and after a learned potential has taken the relaxation's first steps. No distortion of lower symmetry was looked for, except any that an order of spins or orbitals brings, so the crystal may be unstable against one.", "Another structure of this formula, one built by analogy with a form of Ca₅Sn₃, in space group I4/mcm, lies 29 meV per atom above the crystal.", "No moments survive from a start with parallel spins."]}, "run_times": {"relaxation_and_ground_state": ["The learned potential PET-MAD, first guess at the structure, which DFT may not use (8 atoms): 14 s on 4 vCPUs (AMD EPYC).", "r²SCAN single point, 5 runs (8 atoms): from 8 s (192 k-points, light settings) to 15 s (480 k-points) on 4 vCPUs (AMD EPYC), summing to 59 s.", "r²SCAN relaxation, 2 runs (8 atoms, 5 steps): 8 s (200 k-points) and 10 s (480 k-points) on 16 vCPUs (AMD EPYC).", "r²SCAN relaxation, 2 runs (8 atoms, 90 k-points): 10 s (2 steps) and 19 s (7 steps) on 4 vCPUs (AMD EPYC).", "r²SCAN single point with band energies (8 atoms, 240 k-points, bands at 202 k-points): 7 s on 16 vCPUs (AMD EPYC).", "r²SCAN single point with density of states (8 atoms, 147 k-points, 1,176-point k-mesh for the density of states): 8 s on 16 vCPUs (AMD EPYC).", "r²SCAN+SOC single point with density of states (8 atoms, 147 k-points, 1,176-point k-mesh for the density of states): 21 s on 16 vCPUs (AMD EPYC).", "Together these used 21 vCPU-minutes."]}}